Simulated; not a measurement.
{"formula": "Co2MnAl", "space_group": "Fm-3m", "property": "magnetic ground state among collinear orders", "method": {"name": "r²SCAN", "program": "dft", "known_error": "On metals of V to Ni other than oxides and halides in our tests, it told rightly whether a magnet has a net moment or is an antiferromagnet in 82 of 96, made strong magnets' net moments 14% too large on average, and gave moments to 13 of 22 that have no magnetic order."}, "notes": ["The moments are spins alone, and a site's is that within a sphere whose radius is about 0.4 of its atom's shortest bond.", "The polarisation is averaged over about 0.1 eV.", "Moments that are too large can reverse the polarisation's sign, as they do in iron.", "r²SCAN puts the magnetic metals Cr, Fe and Co too low in energy beside many of their compounds, so one that has been made can seem unstable, most of all where that element is among its competing phases.", "In our tests r²SCAN made most magnetic metals' net moments too large, a few by over half. A weak moment can be several times too large, and even a large one may not be real."], "caution": "Some of these results are doubtful; see the notes after them.", "structure": {"cell": {"a": 5.661}, "sites": [["Co", "8c", 0.25, 0.25, 0.25], ["Mn", "4a", 0, 0, 0], ["Al", "4b", 0.5, 0.5, 0.5]], "relaxed_in": "r²SCAN", "starting_structure": "a calculated one from the Materials Project"}, "values": {"magnetic_order": "ferromagnetic", "kind_of_order_is_decided_in_this_method": true, "net_moment_μB_per_formula_unit": 4.14, "magnetisation_T": 1.06, "site_moments_μB": {"Co": 0.85, "Mn": 2.86, "Al": -0.1}, "spin_polarisation_at_fermi_level_percent": 37, "list_of_orders": [{"order": "parallel spins", "energy_meV_per_magnetic_atom": 0}, {"order": "spins opposed in half of the Mn–Mn pairs at 4.00 Å and all at 5.66 Å", "energy_meV_per_magnetic_atom": 55}, {"order": "spins opposed in half of the Mn–Mn pairs at 4.00 Å and 2/3 at 5.66 Å", "energy_meV_per_magnetic_atom": 59}, {"order": "spins opposed in 2/3 of the Mn–Mn pairs at 4.00 Å and none at 5.66 Å", "energy_meV_per_magnetic_atom": 130}]}, "measured": ["The measured magnetic order is ferromagnetic, at 2 K, by SQUID magnetometry, on a single crystal (Li et al., arXiv:1910.10378, 2019).", "The measured net moment is 4.01 μB per formula unit, at 4.2 K, by magnetometry, on a polycrystal (Marchenkov et al., arXiv:2512.20358, 2025).", "A real order can be non-collinear, or repeat over a longer distance than any of the few arrangements that are calculated.", "A measured moment includes the orbital part, which a calculation without spin–orbit coupling leaves out.", "Measured: saturation magnetisation 0.988 T (bulk).", "Measured: saturation moment per atom 1.01 μB (bulk).", "Measured: saturation moment per atom 0.99 μB (polycrystal, 5 K, SQUID magnetometry).", "Measured: saturation moment per atom 1 μB."], "ground_state": {"method": "r²SCAN", "program": "dft", "energy_above_hull_meV_per_atom": 7}, "notes_on_the_results": {"notes": ["By their coarse meshes of k-points, the list's energies can be several meV off.", "This is the lowest state found from nine collinear starts. The list's distances and energies, per Co or Mn atom, are from rougher runs with fewer k-points, on the structure relaxed from parallel spins. With the two compared states relaxed and with the full k-points, the best other state of short period lies 40 meV per Co or Mn atom higher. An order that turns over less often, as with two layers up and two down, lies closer to parallel spins, at +36 meV per Co or Mn atom with the full k-points, but isn't counted as the best other state. The list leaves out further states, from +146 up.", "It isn't a half-metal: the minority spin has a gap of 1.41 eV, but the Fermi level lies 0.26 eV below it."]}}